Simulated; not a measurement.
{"formula": "Na2Cd(SeO4)2·2H2O", "space_group": "P2_1/c", "property": "effective masses", "method": {"name": "r²SCAN without spin–orbit coupling or phonons, as the bare bands' conductivity masses, averaged over each edge's carriers at 300 K", "program": "The DFT code and BoltzTraP2 26.3.1", "known_error": "We have no test on bands as narrow as its holes', whose masses depend strongly on the functional, and whose real carriers often hop as small polarons, while in our tests the electrons' masses of 12 semiconductors were 8% off HSE06's."}, "notes": ["A carrier's mass is the harmonic mean over directions.", "The distance to the next band is the least at one k-point, among the states within 0.1 eV of the edge.", "Coordinates of k are in the reciprocal axes of the conventional cell.", "The remaining notes are on the crystal's structure and ground state.", "The gap in r²SCAN is typically 20 to 30% too narrow, by our tests."], "structure": {"cell": {"a": 5.96, "b": 13.264, "c": 5.804, "beta": 106.1}, "sites": [["Na", "4e", 0.422, 0.1221, 0.7565], ["Cd", "2a", 0, 0, 0], ["H", "4e", 0.1015, 0.2097, -0.003], ["H", "4e", 0.3129, 0.16, 0.182], ["Se", "4e", 0.2369, 0.6188, 0.0719], ["O", "4e", 0.023, 0.1694, 0.4908], ["O", "4e", 0.1966, 0.1476, 0.0271], ["O", "4e", 0.2553, 0.5397, 0.8564], ["O", "4e", 0.2905, 0.5541, 0.3261], ["O", "4e", 0.4461, 0.7019, 0.0902]], "relaxed_in": "r²SCAN", "starting_structure": "a measured one from the Crystallography Open Database"}, "values": {"electron_mass_mₑ": 0.49, "electron_masses_by_direction_mₑ": {"at 2° from c": 0.45, "along b": 0.51, "at 2° from the normal to the bc plane": 0.54}, "electron_density_of_states_mass_mₑ": 0.49, "effective_density_of_conduction_states_at_300_K_per_cm3": 8.6e+18, "conduction_bottom_at": "Γ", "distance_to_the_next_conduction_band_eV": 0.68, "hole_mass_mₑ": 3.5, "hole_masses_by_direction_mₑ": {"at 7° from the normal to the ab plane": 1.6, "along b": 7.8, "at 7° from a": 8.5}, "hole_density_of_states_mass_mₑ": 3.8, "effective_density_of_valence_states_at_300_K_per_cm3": 1.9e+20, "valence_top_at": "zone-boundary point k = (0.5, 0, 0)", "distance_to_the_next_valence_band_eV": 0.0}, "ground_state": {"method": "r²SCAN", "program": "dft", "energy_above_hull_meV_per_atom": 0, "magnetic_order": "none"}, "run_times": {"this_property": ["r²SCAN single point with band energies, 6 runs (38 atoms, 20 k-points): from 16 s (bands at 42 k-points) to 49 s (bands at 320 k-points) on 16 vCPUs (AMD EPYC), summing to 3.6 min.", "BoltzTraP2, band interpolation and Boltzmann transport (38 atoms, 11 bands, 471 irreducible k-points): 24 s on 4 vCPUs (AMD EPYC).", "Together these used 59 vCPU-minutes."]}}